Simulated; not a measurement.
{"formula": "MoS2", "space_group": "P6_3/mmc", "property": "point defect", "of": {"defect": "Ta on Mo's site"}, "method": {"name": "r²SCAN+rVV10 supercell at one k-point, searched from several starting structures in PBEsol, corrected for its size, and set against HSE06's band edges, with the energies of the states that are stable or nearly so from a larger supercell of 114 atoms", "program": "VASP 6.6.1, with our DFT code for the band edges and the permittivity, and pydefect 0.10.1 for the correction", "known_error": "Twenty-four acceptors' levels were 0.26 eV from measured ones on average, and mostly too deep; formation energies were 0.5 eV off for Schottky and Frenkel pairs, nearly all in halides, and a like calculation of neutral oxygen vacancies was 0.8 eV off; those tests had no larger supercell, with which 21 acceptors' error fell from 0.22 to 0.16 eV."}, "notes": ["Charges from +1 to −1 were calculated, in a supercell of 54 atoms whose images lie 9.5 Å apart. There, at one mean-value k-point, away from Γ, VASP relaxed nine defect structures with PBEsol, and then, with r²SCAN+rVV10, the best at each charge that the defect held. A relaxation stops, often at its first step in the second functional, once it is predicted to gain under 4 meV more in the first or 8 meV in the second, and that gain is counted. One that runs out of steps may have up to 50 meV left. The size correction (after Kumagai and Oba) uses a static permittivity of 5.6 to 14.8 by axis.", "Where Ta has a partly filled d or f shell, its levels are less sure, since r²SCAN misplaces such a shell.", "Only the nearest neighbours are listed, so longer bonds may be left out."], "caution": "Some of these results are doubtful; see the notes after them.", "values": {"host_band_gap_eV": 1.44, "stable_charges": [0, -1], "transition_levels": [{"charges": "0/-1", "above_valence_band_eV": 0.09, "below_conduction_band_eV": 1.35, "kind": "shallow acceptor"}], "formation_energy_with_fermi_level_at_valence_band_top_eV": {"0": 0.24, "-1": 0.33}, "formation_energy_with_fermi_level_in_mid_gap_eV": -0.38, "growth_for_these_energies": {"favours_the_defect": "most", "chemical_potentials_from_elements_at_0_K_eV": {"Ta": -3.33, "Mo": -2.61}, "in_equilibrium_with": ["solid TaMo₄S₁₀ from the Materials Project"]}}, "structure": {"cell": {"a": 3.176, "c": 12.514}, "sites": [["Mo", "2b", 0, 0, 0.25], ["S", "4f", "1/3", "2/3", 0.1258]], "relaxed_in": "r²SCAN+rVV10", "starting_structure": "a calculated one from the Materials Project"}, "ground_state": {"method": "r²SCAN+rVV10", "program": "our DFT code", "energy_above_hull_meV_per_atom": 5, "magnetic_order": "none"}, "notes_on_the_results": {"notes": ["The perfect crystal gains by a distortion that a defect or a carrier set off in another calculation, so it is probably unstable at 0 K, and these numbers are for the undistorted form.", "Aligned by the mean electrostatic potential, HSE06's valence-band top lies 0.28 eV below r²SCAN+rVV10's, and its conduction-band bottom 0.11 eV above r²SCAN+rVV10's, whose gap is 1.05 eV with the supercell's settings. Unless it is said below, a deep level stays put while those edges move, so its depth changes by that edge's shift.", "With r²SCAN+rVV10, VASP also relaxed the states that are stable or nearly so in a larger supercell, of 114 atoms whose images lie 13.8 Å apart, and corrected them likewise. That changed their energies by −0.04 eV at +1, −0.05 eV at 0 and −0.07 eV at −1. The results include those changes, while the structures and any other state's energy are the first cell's. Counting from the valence-band top, the first cell alone gave (0/−1) shallow, about 0.091 eV from the valence-band top by a hydrogen-like model.", "The level (0/−1) is shallow: no deeper state of its hole was found by a search that began in PBEsol, and a hydrogen-like model with a calculated band mass of 0.77 free-electron masses binds it by roughly 0.091 eV.", "At a charge of −1, it has 6 S at 2.44 Å, where Mo had 6 S at 2.40 Å.", "With the Fermi level at the valence-band top, the formation energy is 0.55 eV at a charge of +1. By these runs that charge is never stable, and in a larger cell the defect may not keep it.", "With the Fermi level less than 1.10 eV below the conduction-band bottom its energy is below zero, so it would form until it had pushed the Fermi level back.", "The remaining notes are on the crystal's structure and ground state.", "The crystal lies 5 meV per atom above another structure of this formula, a measured one (COD 1531960) in space group P6_3/mmc too but with its atoms arranged differently.", "At its size, the gap in r²SCAN+rVV10 is typically 20 to 40% too narrow, by our tests, and can be under half the real one."]}, "run_times": {"this_property": ["Our DFT code, r²SCAN single point, 2 runs (6 atoms): 3 s (98 k-points) and 3 s (432 k-points) on 4 vCPUs.", "Our DFT code, r²SCAN single point with band energies, 4 runs (6 atoms): from 3 s (98 k-points, bands at 6 k-points) to 6 s (243 k-points, bands at 4 k-points) on 4 vCPUs, summing to 18 s.", "Our DFT code, HSE06 single point with band energies (6 atoms, 243 k-points, bands at 3 k-points): 27 s on 16 vCPUs (AMD EPYC).", "Our DFT code, r²SCAN DFPT Γ-point phonons, permittivity and Born charges with their ground state (6 atoms, 243 k-points, 243-point k-mesh for the density and further k-points of its own for the field's response): 13 s on 16 vCPUs (AMD EPYC).", "pydefect, finite-size charge corrections, 11 runs: 3 to 4 s each on 4 vCPUs (Intel Xeon), summing to 36 s.", "Its runs, timed or not, include those on the perfect crystal, and any on an element, but not those behind its hull of competing phases."]}}